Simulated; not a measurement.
{"property": "migration barrier of a dopant or an impurity", "host": "ZrO2", "host_structure": "monoclinic", "guest": "Co", "defect": "interstitial Co", "charge": 2, "unpaired_electrons": 1, "choice_of_charge": "A rough first look in r²SCAN tried the charges +3, +2, +1 and 0. This one was taken as the lowest of those over part of the gap. It needn't be the stable one at a given Fermi level.", "definition": "The highest point of the lowest path that was found on which the guest can travel without end in at least one direction, counted from the defect's lowest form (a form is a relaxed local minimum), at a fixed charge and spin. As for diffusion in equilibrium, the path needn't pass through that form, though a guest that starts there has to get out of it first. The guest may take a host atom's site while that atom stays beside it (within 3.3 Å for the lowest form, unless the path has a lower one, and about 4.7 Å on the way, or 0.3 Å more in the larger cell). It leaves out the energy to form the defect, and any trapping at others.", "method": "Plane-wave PAW DFT in our DFT code, on the host's r²SCAN lattice, with the supercell fixed and all atoms free. Forms were relaxed from many starts and joined by climbing-image elastic bands, in r²SCAN at 420 eV, in 96 sites with one mean-value k-point. The search then went on from its low forms and hops in 240 sites with the Γ point. In all it took 233 relaxations and 142 bands in r²SCAN. r²SCAN's barrier is from single points on the deciding structures, at 520 eV with one mean-value k-point. HSE06's adds to each of those the change from r²SCAN to HSE06 in the 96-site cell, where both relaxed the forms and the bands. HSE06 had no search of its own. The number of unpaired electrons was held, and a path on which it changes could be lower. A charged cell has a uniform background, and no correction, which would nearly cancel in a barrier. There is no zero-point, thermal, spin–orbit or added dispersion term.", "known_errors": "Against measured barriers of interstitials, r²SCAN missed 13 in covalent semiconductors, mostly silicon, by 0.11 eV on average (at worst 0.75 too low); 5 of H, Li and He in TiO₂, SnO₂ and In₂O₃ by 0.42 eV on average (at worst 1.15 too low); and 10 loosely measured ones, most in nitrides, by 0.43 eV on average (at worst 1.15 too low). HSE06 did about as well. None was of a halogen or in HfO₂, ZrO₂ or Al₂O₃, and a measured barrier can include trapping or be along a harder direction. The search can miss a lower form or path. A second one, with other random starts and twice the effort, moved 3 of 97 barriers by over 0.1 eV. VASP, on the same structures, came within 0.02 eV of 18 r²SCAN barriers of closed-shell defects in hosts with a gap, on average, and 0.11 at worst.", "doubts": ["Some of these results are doubtful; see the notes after them."], "migration_barrier_eV": {"r2SCAN": 3.29, "HSE06": 3.14}, "r2SCAN_barrier_is_for_travel": "along [1 0 1]", "directions": {"about": "These are r²SCAN's as relaxed, and those by extent count from form A. Directions and planes are in the conventional cell, and stand for their equivalents, which together may span more dimensions than one path does. All but the lowest had a lighter search, and so are upper bounds.", "r2SCAN_barriers_by_extent_of_travel_eV": {"along [1 0 1]": 3.29, "in all three dimensions": 3.34}}, "path": {"about": "Structures and energies here are r²SCAN's as relaxed, before the final single points, and energies count from form A. A letter stands for all of a form's copies by symmetry, and a hop may be taken either way. Up to five of the lowest forms are listed, with those on the path. Other atoms than those named may lie well off their sites.", "forms": {"A": {"r2SCAN_energy_eV": 0.0, "is": "Co between the sites. Nearest to the guest are 4 O at 1.87 to 1.89 Å."}, "B": {"r2SCAN_energy_eV": 0.92, "is": "Co between the sites. Nearest to the guest are 5 O at 1.87 to 2.19 Å."}, "C": {"r2SCAN_energy_eV": 1.49, "is": "Co between the sites. Nearest to the guest are 5 O at 1.89 to 2.07 Å."}, "D": {"r2SCAN_energy_eV": 2.07, "is": "Co between the sites, with a displaced Zr atom 2.6 Å from it. Nearest to the guest are 4 O at 1.79 to 2.05 Å."}, "E": {"r2SCAN_energy_eV": 2.2, "is": "Co between the sites. Nearest to the guest are 5 O at 1.82 to 2.26 Å."}, "F": {"r2SCAN_energy_eV": 2.61, "is": "Co between the sites, with a displaced Zr atom 2.5 Å from it. Nearest to the guest are 4 O at 1.83 to 1.94 Å and 1 O at 2.18 Å."}}, "hops": [{"hop": 1, "between": ["A", "B"], "largest_moves": "Co by 1.3 Å", "r2SCAN_energies_along_it_eV": [0.0, 0.44, 1.18, 1.01, 0.92]}, {"hop": 2, "between": ["B", "F"], "largest_moves": "Zr by 1.6 Å and Co by 1.4 Å", "r2SCAN_energies_along_it_eV": [0.92, 1.13, 2.29, 2.94, 3.08, 2.83, 2.61]}, {"hop": 3, "between": ["F", "D"], "largest_moves": "Co by 1.6 Å", "r2SCAN_energies_along_it_eV": [2.61, 2.79, 3.29, 2.44, 2.07], "is_the_highest": true, "its_moments_or_occupations_change_on_the_way": true}, {"hop": 4, "between": ["B", "D"], "largest_moves": "Co by 2.0 Å and Zr by 1.5 Å", "r2SCAN_energies_along_it_eV": [0.92, 1.61, 2.17, 2.84, 2.49, 2.36, 2.07]}], "a_sequence_of_hops_that_repeats": [1, 2, 3, 4, 1], "at_the_highest_saddle": "Nearest to the guest are 4 O at 1.85 to 2.17 Å."}, "other_spins_with_energies_over_this_lowest_form": [{"unpaired_electrons": 3, "lowest_form_eV": {"r2SCAN": 0.46, "HSE06": 0.21}, "top_of_its_path_eV": {"r2SCAN": 2.9, "HSE06": 2.59}}], "r2SCAN_as_relaxed_by_sites_in_the_supercell_eV": {"96": 3.31, "240": 3.29, "96, for the larger cell's form and saddle": 3.31}, "structures": {"about": "The cells are the host's r²SCAN ones. The atoms are those within 4.5 Å of the guest, in Å from it, as r²SCAN relaxed them. The saddle needn't lie beside the lowest form.", "space_group": "P2_1/c (14)", "conventional_cell_ang": [[5.154, 0.0, 0.0], [0.0, 5.226, 0.0], [-0.872, 0.0, 5.259]], "supercell_ang": [[-3.41, 10.451, -10.518], [3.41, 10.451, 10.518], [14.59, 0.0, 5.259]], "lowest_form": ["Co 0.00 0.00 0.00", "O -0.47 1.63 0.79", "O 0.47 -1.63 -0.79", "O 0.02 -0.81 1.71", "O -0.02 0.81 -1.71", "Zr 1.91 -0.22 -1.67", "Zr -1.91 0.22 1.67", "O 2.33 1.25 -0.14", "O -2.34 -1.25 0.14", "Zr -1.29 2.45 -1.10", "Zr 1.29 -2.45 1.10", "O 2.85 -1.28 0.06", "O -2.85 1.28 -0.06", "Zr 1.28 2.86 1.11", "Zr -1.28 -2.86 -1.11", "O 1.89 1.34 2.49", "O -1.89 -1.34 -2.49", "O 0.47 3.46 -0.81", "O -0.47 -3.46 0.81", "O 0.97 -0.88 -3.45", "O -0.97 0.88 3.45", "Zr 3.49 0.21 1.51", "Zr -3.49 -0.21 -1.51", "Zr -0.80 0.18 -3.73", "Zr 0.80 -0.18 3.73", "O 2.33 -1.35 2.71", "O -2.34 1.35 -2.71", "O 2.81 1.33 -2.78", "O -2.81 -1.33 2.78", "O 3.35 -1.39 -2.58", "O -3.35 1.39 2.58"], "highest_saddle": ["Co 0.00 0.00 0.00", "O 1.13 -1.30 -0.70", "O 0.58 1.55 -0.95", "O -1.27 -0.66 -1.53", "O -0.05 1.40 1.66", "O 0.30 -1.07 2.05", "Zr -1.68 0.16 1.81", "O -2.50 0.97 0.18", "O -1.93 -1.71 1.13", "Zr 2.10 0.35 -1.91", "O 2.79 0.99 0.08", "Zr 1.62 2.53 0.76", "Zr -0.23 -2.25 -2.24", "Zr 1.57 -2.72 0.82", "Zr -3.07 0.30 -1.79", "O -1.95 1.88 -2.48", "Zr 1.21 0.32 3.46", "O 1.36 -1.14 -3.27", "Zr -0.22 2.98 -2.27", "O 3.29 -1.61 1.12", "O 0.40 -3.76 -0.80", "O 0.90 1.40 -3.51", "O 2.29 1.86 2.71", "Zr -1.09 -2.48 3.07", "O 0.91 4.03 -0.59", "O 3.82 -0.71 -1.56", "O -2.77 1.72 2.68", "O -1.89 3.62 1.13", "O -0.02 -3.84 1.84", "O -2.29 -0.72 3.61", "O -4.24 -1.23 -0.58", "Zr -1.07 3.07 3.04"]}, "notes_on_the_results": {"doubts": ["If the spin changes on the way, to 3 unpaired electrons, the barrier in r²SCAN could be as low as 2.90 eV. The crossing between the spins wasn't calculated.", "If the spin changes on the way, to 3 unpaired electrons, the barrier in HSE06 could be as low as 2.59 eV. The crossing between the spins wasn't calculated."]}, "warnings_in_any_run_including_those_set_aside": {"cutoff_below_recommended": "The cutoff of 420 eV is below the recommended 500 eV.", "changed_orbitals": "An atom's p, d or f electrons moved to other orbitals or atoms between two SCF runs.", "changed_spin": "The magnetic moment of an atom or the cell changed by 0.5 Bohr magnetons between two SCF runs.", "lost_moment": "An atom or the cell lost its initial magnetic moment.", "neb_electronic_states": "The barrier may be based on energies from two different electronic states.", "barrier_in_doubt": "The path is highest at an end point, so it has no barrier, to the accuracy of force_tolerance.", "neb_end_point": "The last end point is at least 2.135 eV higher than another geometry on the same side of the energy maximum, so the barrier from this end point is underestimated.", "band_order_not_read": "Two electronic states cross at the path's highest point."}, "run_times": ["a first look at one charge, with several r²SCAN relaxations side by side, in our DFT code (97 atoms): 1,070 s on 16 vCPUs (AMD EPYC).", "a stretch of the search, which is many r²SCAN relaxations and elastic bands, in our DFT code, 14 runs (97 to 241 atoms): 1,558 to 8,132 s each on 16 vCPUs (AMD EPYC).", "r²SCAN single point, in our DFT code, 6 runs (97 atoms): 25 to 40 s each on 16 vCPUs (AMD EPYC).", "r²SCAN single point, at the higher cutoff and on the finer mesh, in our DFT code, 9 runs (241 atoms): 179 to 315 s each on 16 vCPUs (AMD EPYC).", "relaxations in r²SCAN and then in HSE06, in our DFT code, 2 runs (97 atoms): 375 to 431 s each on 16 vCPUs (AMD EPYC).", "elastic bands in r²SCAN and then in HSE06, with their ends' relaxations, in our DFT code, 7 runs (97 atoms): 1,666 to 2,956 s each on 16 vCPUs (AMD EPYC, Intel Xeon).", "elastic bands in r²SCAN and then in HSE06, with their ends' relaxations, in our DFT code, 5 runs (97 atoms): 1,226 to 1,557 s each on 32 vCPUs (AMD EPYC).", "HSE06 single point, in our DFT code, 2 runs (97 atoms): 153 to 206 s each on 16 vCPUs (AMD EPYC)."]}